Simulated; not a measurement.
{"formula": "ScMn3Pt4", "space_group": "Pmma", "property": "Bader charges", "method": {"name": "r²SCAN, with Bader's analysis of the density", "program": "our DFT code", "known_error": "In our tests on over 100 crystals, our DFT code's and VASP's mean charges of an element differed by 0.01 e in the median, and by about 0.3 e at most, in perchlorates, where our DFT code's match a calculation with all the electrons."}, "notes": ["Sites are numbered by element in the order of the structure's list, and are given only where an element's atoms differ by 0.05 e or more.", "A Bader charge is not an oxidation state: in a salt it's usually smaller, and in an alloy it also counts how the atoms share the space.", "Our own script averages the atoms' charges, and gives any maximum of the density on a bond between two like atoms of a non-metal or metalloid to those atoms.", "Electrons between the atoms, as in an electride, count as an atom's unless the density has a maximum there.", "The values leave out spin–orbit coupling.", "The remaining notes are on the crystal's structure and ground state.", "r²SCAN can give a metal moments that are too large, or that the real one lacks, and can choose the wrong order.", "r²SCAN's large moments on Mn made several metals' volumes over 5% too large in our tests."], "caution": "The crystal's structure or ground state is in some doubt; see the notes after the results.", "values": {"mean_charges_e": {"Sc": 1.67, "Mn": 0.94, "Pt": -1.12}, "charges_of_unlike_sites_e": {"Mn1": 0.9, "Mn2": 0.93, "Mn3": 0.97}, "mean_basin_volumes_Å3": {"Sc": 9.4, "Mn": 10.7, "Pt": 20.6}}, "structure": {"cell": {"a": 9.154, "b": 5.774, "c": 4.695}, "sites": [["Sc", "2a", 0, 0, 0], ["Mn", "2b", 0, 0.5, 0], ["Mn", "2e", 0.25, 0, 0.4112], ["Mn", "2f", 0.25, 0.5, 0.3888], ["Pt", "4h", 0, 0.2566, 0.5], ["Pt", "4k", 0.25, 0.257, 0.8888]], "relaxed_in": "r²SCAN", "starting_structure": "a calculated one from the Alexandria database"}, "ground_state": {"method": "r²SCAN", "program": "our DFT code", "energy_above_hull_meV_per_atom": 40, "magnetic_order": "antiferromagnetic"}, "notes_on_the_results": {"notes": ["The remaining notes are on the crystal's structure and ground state.", "In its magnetic order, a distortion shifts atoms by up to 0.03 Å, which is averaged out in the structure that is given."]}, "run_times": {"this_property": ["Our DFT code, r²SCAN single point with Bader charges (32 atoms, 192 k-points, spin-polarised): 95 s on 16 vCPUs (AMD EPYC)."]}}